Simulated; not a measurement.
{"formula": "KTi4Cl11", "space_group": "P1", "property": "Bader charges", "method": {"name": "r²SCAN+U (U = 1.4 eV on Ti), with Bader's analysis of the density", "program": "our DFT code", "known_error": "In our tests on over 100 crystals, our DFT code's and VASP's mean charges of an element differed by 0.01 e in the median, and by about 0.3 e at most, in perchlorates, where our DFT code's match a calculation with all the electrons."}, "notes": ["Sites are numbered by element in the order of the structure's list, and are given only where an element's atoms differ by 0.05 e or more.", "A Bader charge is not an oxidation state: in a salt it's usually smaller, and in an alloy it also counts how the atoms share the space.", "Our own script averages the atoms' charges, and gives any maximum of the density on a bond between two like atoms of a non-metal or metalloid to those atoms.", "The remaining notes are on the crystal's structure and ground state.", "In our tests on five chlorides and bromides, the gap in r²SCAN with a U was up to 1.5 eV too narrow.", "r²SCAN+U can choose the wrong magnetic order, or give one to a crystal that really has none.", "With a U, an order of the d orbitals can distort a crystal far more than it really does."], "caution": "The crystal's structure or ground state is in some doubt; see the notes after the results.", "structure": {"cell": {"a": 7.181, "b": 12.625, "c": 18.098, "alpha": 89.29, "beta": 89.68, "gamma": 89.95}, "sites": [["K", "1a", 0, 0, 0], ["K", "1a", 0.0054, 0.5, 0.9963], ["K", "1a", 0.4963, 0.0725, 0.4979], ["K", "1a", 0.5035, 0.5725, 0.5069], ["Ti", "1a", 0.0012, 0.2113, 0.58], ["Ti", "1a", 0.0032, 0.2115, 0.416], ["Ti", "1a", 0.0031, 0.7121, 0.5841], ["Ti", "1a", 0.2411, 0.287, 0.7491], ["Ti", "1a", 0.2484, 0.7866, 0.7507], ["Ti", "1a", 0.2516, 0.2866, 0.2481], ["Ti", "1a", 0.2543, 0.7868, 0.2503], ["Ti", "1a", 0.4995, 0.3617, 0.0802], ["Ti", "1a", 0.4992, 0.8616, 0.9182], ["Ti", "1a", 0.5011, 0.3619, 0.9159], ["Ti", "1a", 0.5031, 0.8611, 0.0831], ["Ti", "1a", 0.748, 0.7878, 0.7521], ["Ti", "1a", 0.7514, 0.2867, 0.2481], ["Ti", "1a", 0.7542, 0.7855, 0.2518], ["Ti", "1a", 0.7609, 0.2869, 0.7492], ["Ti", "1a", 0.9999, 0.7115, 0.4195], ["Cl", "1a", 0.001, 0.5564, 0.5033], ["Cl", "1a", 0.0017, 0.0557, 0.4997], ["Cl", "1a", 0.0107, 0.8702, 0.3298], ["Cl", "1a", 0.0183, 0.7016, 0.1797], ["Cl", "1a", 0.2373, 0.2944, 0.4974], ["Cl", "1a", 0.2386, 0.7932, 0.5002], ["Cl", "1a", 0.2442, 0.1372, 0.6601], ["Cl", "1a", 0.2459, 0.6372, 0.3396], ["Cl", "1a", 0.2482, 0.6352, 0.6612], ["Cl", "1a", 0.2494, 0.1348, 0.34], ["Cl", "1a", 0.253, 0.437, 0.838], ["Cl", "1a", 0.2536, 0.4384, 0.1563], ["Cl", "1a", 0.2539, 0.9372, 0.8412], ["Cl", "1a", 0.2574, 0.9377, 0.1628], ["Cl", "1a", 0.264, 0.7804, 0.0029], ["Cl", "1a", 0.2657, 0.2784, 0.999], ["Cl", "1a", 0.4891, 0.871, 0.3224], ["Cl", "1a", 0.4983, 0.7018, 0.1724], ["Cl", "1a", 0.5011, 0.5174, 0.9967], ["Cl", "1a", 0.5018, 0.0167, 0.9995], ["Cl", "1a", 0.5022, 0.2048, 0.8278], ["Cl", "1a", 0.5043, 0.7026, 0.8313], ["Cl", "1a", 0.5053, 0.3695, 0.6783], ["Cl", "1a", 0.5106, 0.2026, 0.1693], ["Cl", "1a", 0.5132, 0.8721, 0.6785], ["Cl", "1a", 0.5138, 0.3712, 0.3195], ["Cl", "1a", 0.7381, 0.78, 0.9997], ["Cl", "1a", 0.739, 0.2814, 0.9984], ["Cl", "1a", 0.7451, 0.4364, 0.1593], ["Cl", "1a", 0.7449, 0.938, 0.8372], ["Cl", "1a", 0.7484, 0.4368, 0.8363], ["Cl", "1a", 0.7484, 0.9363, 0.1589], ["Cl", "1a", 0.7544, 0.6347, 0.3443], ["Cl", "1a", 0.7567, 0.6384, 0.6654], ["Cl", "1a", 0.7581, 0.1367, 0.3368], ["Cl", "1a", 0.7592, 0.1373, 0.6618], ["Cl", "1a", 0.7628, 0.2913, 0.4979], ["Cl", "1a", 0.765, 0.7938, 0.5017], ["Cl", "1a", 0.9844, 0.7023, 0.8243], ["Cl", "1a", 0.9893, 0.2019, 0.1767], ["Cl", "1a", 0.9924, 0.3705, 0.3269], ["Cl", "1a", 0.9918, 0.8709, 0.6712], ["Cl", "1a", 0.9965, 0.1999, 0.8242], ["Cl", "1a", 0.9994, 0.3722, 0.6668]], "relaxed_in": "r²SCAN+U (U = 1.4 eV on Ti)", "starting_structure": "a calculated one from the Materials Project"}, "values": {"mean_charges_e": {"K": 0.92, "Ti": 1.74, "Cl": -0.72}, "charges_of_unlike_sites_e": {"Ti1": 1.73, "Ti2": 1.73, "Ti3": 1.73, "Ti4": 1.71, "Ti5": 1.58, "Ti6": 1.57, "Ti7": 1.91, "Ti8": 1.73, "Ti9": 1.73, "Ti10": 1.74, "Ti11": 1.74, "Ti12": 1.91, "Ti13": 1.91, "Ti14": 1.58, "Ti15": 1.8, "Ti16": 1.74}, "mean_basin_volumes_Å3": {"K": 24.6, "Ti": 10.4, "Cl": 30.7}}, "ground_state": {"method": "r²SCAN+U", "program": "our DFT code", "energy_above_hull_meV_per_atom": 0, "magnetic_order": "ferrimagnetic", "kind_of_order_is_decided_in_this_method": false}, "notes_on_the_results": {"notes": ["The remaining notes are on the crystal's structure and ground state.", "The crystal's relaxation began in space group Pnma with 64 atoms in the primitive cell, and didn't keep that symmetry.", "The magnetic order is undecided, since the lowest states are too close to rank with confidence.", "The gap depends on the order: in r²SCAN+U and on the same k-points, another state, with a net moment of 2.0 μB per formula unit, has a gap that is 0.08 eV narrower.", "Against the structure on which the magnetic orders were first compared, the lowest one's relaxation shifts atoms by up to 0.12 Å."]}, "run_times": {"this_property": ["Our DFT code, r²SCAN+U single point with Bader charges (64 atoms, 24 k-points, spin-polarised): 11 min on 16 vCPUs (AMD EPYC)."]}}